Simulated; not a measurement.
{"material": "amorphous SiO₂/largely crystalline HfO₂ with an oxide layer of 75% Pm and 25% Sn", "family": "dipole layers between amorphous silica and largely crystalline hafnia", "design": {"dopant": "Sn", "codopant": "Pm", "share": 75}, "added_cations_1e14_per_cm2": {"Pm": 5.44, "Sn": 1.81}, "method": "Learned potentials made this structure. NEP89 quenched the two films, and PET-MAD relaxed them, and then, with every mass set to 25 u, melted the middle of the stack at 5000 K, held it at 3200 K for 4.5 ps, cooled it to 1400 K in 9 ps and then to 100 K, and relaxed it. r²SCAN in our DFT code at 500 eV (PAW, Γ point, dipole correction) then relaxed it for up to 12 steps, towards 0.12 eV/Å. Atoms tagged 0 stayed where the potentials put them, and those tagged 2 moved as one body. The undoped stacks' and crystalline oxides' values were calculated beforehand in our DFT code, with the same PAW files. A threshold shift is the vacuum step of a blank, which is the same stack with a layer of HfO₂, less this stack's. The learned potential is poor for open 4f shells, so it melted La in place of Pm, and only the DFT relaxation tells the two apart. There Pm is trivalent, with its 4f electrons held in the core, so their levels are left out of the gap.", "check_against_measurements": "This method missed its check: for six elements, differences between mean shifts were 0.32 V off, where 0.25 was allowed and predicting no change gives 0.44. That supports a large change's direction, and not its size. The other quantities are unchecked. No measured shift was compared for Pm. No measured shift was compared for Sn.", "limits": "There is no silicon channel, gate metal or fixed charge, and the layer was put at the interface by hand. The potentials have no explicit long-range electrostatics. PET-MAD's energies favour large dipoles more than r²SCAN's do, so it probably exaggerates differences between layers. The slab's free faces can set its gap. The melt's height is fixed by an assumed volume for each oxide, which the added thickness mostly repeats.", "note": "This is one small glass. Its step scatters from glass to glass by 0.6 to 1.2 V, depending on the layer, so only the mean of many is a prediction. A state's shares are as our DFT code divides it among the atoms, and another division would give other shares.", "caution": "Some of these results are doubtful; see the notes after them.", "zero_of_the_shifts": "The blank only adds HfO₂ to HfO₂, which should shift nothing, yet its vacuum step lies 0.26 ± 0.05 V from that of the stack with no layer, for an unknown cause. So the zero of these shifts is unsure by about that much, and those from the blank were mostly more negative than the measured ones.", "threshold_shift_of_all_cells_V": {"mean": -0.425, "standard_error": 0.08, "cells": 123, "mean_from_the_stack_with_no_layer": -0.168}, "r2SCAN": {"vacuum_step_hafnia_less_silica_eV": -1.03, "slab_gap_eV": 3.797, "highest_filled_state_shares": {"O": 0.96, "Si": 0.0, "Hf": 0.04, "Pm": 0.0, "Sn": 0.0}, "lowest_empty_state_shares": {"O": 0.63, "Si": 0.03, "Hf": 0.05, "Pm": 0.08, "Sn": 0.21}, "threshold_shift_V": 0.146, "largest_force_left_eV_per_angstrom": 0.11, "dopants": {"Pm": {"effective_coordination_number": 4.98, "oxygen_bond_angstrom": 2.354, "share_of_its_oxygens_on_Si": 0.3, "share_of_its_oxygens_on_Hf": 0.61}, "Sn": {"effective_coordination_number": 4.93, "oxygen_bond_angstrom": 2.016, "share_of_its_oxygens_on_Si": 0.5, "share_of_its_oxygens_on_Hf": 0.4}}, "Si_O_Si_bridges": 45, "oxygens_on_one_Si": 7, "O_O_bonds": 0}, "structure_from_the_learned_potentials": {"cell_angstrom": [10.5, 10.5, 29.0], "elements": "O Si O O O O Si O O O Si O O Si O O Si Si Si O O Si O O O Si Si O Si O O O Si O O Si Si O O Si O Si O Si O O O O Si Si O O Si O O Si O O Si O O O O O O O Si O O O Si O O O Hf O O O O O Hf O O Hf O O Hf O O O Hf O O O Hf O O O Hf O Hf O O O O O O O O O O O Hf O O Hf Hf Hf O O Hf O O Hf Hf Hf Hf Hf Hf Hf O O O Hf Hf Hf O O O O O O Hf O Pm O O O O O O O Sn O O Pm O Sn O O Pm Pm Pm Pm O", "tags": "010010001011001101110100101100110100100110001000000100100001011101101111112212221112112212212112212111222112122222112122222121222111111121111212111111111111111111111", "positions_angstrom": [[7.891, 5.193, 6.188], [9.196, 1.85, 10.708], [6.822, 0.282, 7.918], [1.609, 0.13, 7.868], [2.379, 0.949, 9.821], [0.536, 1.276, 5.747], [8.693, 3.921, 6.852], [8.406, 7.182, 7.889], [3.05, 9.36, 11.232], [0.491, 7.145, 7.782], [8.729, 4.742, 9.932], [7.883, 1.712, 9.705], [2.058, 3.404, 5.238], [9.74, 7.282, 8.828], [9.589, 6.146, 9.994], [6.89, 8.864, 9.912], [4.563, 2.6, 8.127], [2.215, 7.982, 11.467], [1.34, 3.974, 12.823], [7.136, 5.054, 10.176], [5.439, 8.671, 7.621], [9.838, 9.171, 11.083], [3.94, 5.146, 5.1], [1.858, 6.798, 5.509], [2.426, 6.96, 10.177], [4.308, 0.776, 5.798], [5.778, 5.813, 10.643], [0.653, 8.44, 11.737], [6.03, 9.64, 8.772], [7.02, 7.79, 5.715], [6.152, 9.295, 12.539], [4.317, 2.314, 12.12], [7.302, 1.797, 8.184], [9.839, 8.734, 9.52], [4.41, 7.724, 5.354], [0.564, 7.515, 6.185], [6.945, 8.406, 11.473], [9.622, 7.086, 5.558], [4.414, 2.258, 5.049], [3.799, 3.426, 11.116], [9.662, 0.248, 11.236], [1.221, 1.483, 8.671], [6.127, 2.892, 8.224], [3.434, 6.524, 5.835], [4.74, 4.772, 11.302], [3.928, 3.719, 7.172], [5.436, 10.142, 5.441], [4.317, 1.161, 7.39], [8.194, 6.815, 6.309], [3.628, 3.622, 5.583], [8.135, 2.38, 6.9], [2.843, 7.347, 12.822], [0.884, 2.815, 6.167], [3.536, 6.479, 7.445], [10.392, 1.786, 9.477], [1.424, 10.497, 6.247], [8.848, 4.271, 8.413], [2.868, 0.084, 5.51], [5.616, 8.594, 6.004], [9.355, 3.589, 10.872], [0.703, 9.109, 5.928], [6.39, 6.888, 11.738], [2.23, 3.78, 11.48], [4.912, 10.438, 9.698], [10.112, 3.799, 6.079], [3.941, 2.958, 9.57], [3.509, 7.214, 8.924], [1.507, 2.741, 7.684], [4.949, 6.711, 9.562], [8.566, 8.368, 11.826], [3.3, 10.097, 9.799], [3.204, 8.824, 8.74], [1.203, 1.029, 18.109], [2.76, 9.554, 16.439], [10.171, 0.61, 22.421], [8.423, 9.994, 22.134], [3.18, 6.5, 20.197], [6.671, 9.672, 23.946], [8.422, 7.27, 21.942], [8.418, 2.021, 21.935], [0.136, 4.71, 18.323], [7.315, 1.631, 15.031], [0.798, 3.909, 16.653], [4.92, 8.525, 23.523], [2.006, 3.893, 19.079], [5.045, 5.94, 18.025], [1.42, 8.526, 23.527], [1.419, 4.748, 22.137], [2.915, 6.694, 15.827], [4.92, 9.995, 22.132], [8.42, 3.272, 23.521], [6.879, 0.651, 20.278], [8.421, 4.746, 22.135], [1.716, 8.971, 18.719], [8.458, 6.896, 19.769], [3.171, 1.979, 23.89], [3.175, 7.23, 23.899], [10.009, 3.184, 19.474], [6.67, 5.859, 22.426], [2.89, 0.837, 20.121], [10.348, 10.039, 18.702], [5.251, 3.563, 16.151], [4.918, 4.747, 22.135], [6.667, 7.231, 23.894], [6.669, 1.98, 23.888], [6.883, 6.697, 15.204], [3.353, 1.816, 16.775], [4.916, 7.272, 21.939], [0.433, 7.316, 15.022], [4.918, 2.021, 21.935], [10.167, 1.978, 23.894], [1.42, 9.996, 22.134], [3.17, 0.61, 22.42], [1.417, 7.274, 21.944], [5.078, 0.918, 18.148], [5.409, 1.57, 16.215], [8.422, 8.524, 23.525], [5.082, 7.085, 19.621], [3.169, 9.672, 23.947], [1.417, 2.023, 21.937], [4.919, 3.272, 23.52], [10.172, 9.671, 23.95], [10.168, 7.229, 23.903], [1.352, 7.329, 19.879], [10.17, 5.862, 22.428], [1.374, 2.184, 19.854], [1.418, 3.274, 23.523], [6.672, 0.608, 22.419], [3.169, 5.862, 22.427], [8.322, 1.998, 19.648], [10.184, 0.808, 20.298], [0.53, 5.407, 12.884], [10.192, 9.302, 16.788], [8.515, 10.39, 15.943], [3.199, 0.108, 18.198], [6.409, 10.02, 18.711], [6.669, 4.42, 23.948], [6.705, 5.99, 20.33], [10.349, 5.926, 20.275], [6.575, 10.056, 16.636], [7.418, 3.026, 18.32], [10.169, 4.419, 23.951], [1.48, 8.081, 16.645], [3.168, 4.42, 23.95], [3.364, 4.605, 17.171], [8.543, 4.433, 14.69], [0.419, 2.73, 13.299], [9.84, 1.229, 15.207], [8.278, 1.927, 12.276], [8.073, 9.05, 14.639], [2.378, 4.232, 14.139], [7.055, 8.131, 19.022], [1.913, 6.244, 14.162], [1.272, 6.476, 18.014], [8.871, 5.781, 18.124], [1.508, 1.99, 15.537], [8.511, 0.377, 18.203], [8.93, 2.624, 14.03], [4.875, 0.487, 14.66], [4.593, 8.997, 18.943], [8.825, 6.76, 13.977], [5.67, 8.579, 14.917], [7.057, 4.852, 16.767], [6.021, 1.109, 12.723], [9.919, 8.391, 19.748]]}, "structure_after_r2SCAN": {"cell_angstrom": [10.5, 10.5, 29.0], "elements": "O Si O O O O Si O O O Si O O Si O O Si Si Si O O Si O O O Si Si O Si O O O Si O O Si Si O O Si O Si O Si O O O O Si Si O O Si O O Si O O Si O O O O O O O Si O O O Si O O O Hf O O O O O Hf O O Hf O O Hf O O O Hf O O O Hf O O O Hf O Hf O O O O O O O O O O O Hf O O Hf Hf Hf O O Hf O O Hf Hf Hf Hf Hf Hf Hf O O O Hf Hf Hf O O O O O O Hf O Pm O O O O O O O Sn O O Pm O Sn O O Pm Pm Pm Pm O", "tags": "010010001011001101110100101100110100100110001000000100100001011101101111112212221112112212212112212111222112122222112122222121222111111121111212111111111111111111111", "positions_angstrom": [[7.891, 5.193, 6.188], [9.207, 1.859, 10.687], [6.822, 0.282, 7.918], [1.609, 0.13, 7.868], [2.378, 0.962, 9.815], [0.536, 1.276, 5.747], [8.693, 3.921, 6.852], [8.406, 7.182, 7.889], [3.031, 9.366, 11.199], [0.491, 7.145, 7.782], [8.739, 4.756, 9.922], [7.873, 1.714, 9.711], [2.058, 3.404, 5.238], [9.74, 7.282, 8.828], [9.6, 6.154, 9.99], [6.925, 8.877, 9.888], [4.563, 2.6, 8.127], [2.222, 7.974, 11.423], [1.391, 4.006, 12.589], [7.15, 5.063, 10.174], [5.439, 8.671, 7.621], [9.862, 9.167, 11.062], [3.94, 5.146, 5.1], [1.858, 6.798, 5.509], [2.404, 6.968, 10.121], [4.308, 0.776, 5.798], [5.787, 5.834, 10.621], [0.663, 8.433, 11.734], [6.03, 9.64, 8.772], [7.02, 7.79, 5.715], [6.257, 9.348, 12.499], [4.412, 2.33, 12.099], [7.302, 1.797, 8.184], [9.86, 8.743, 9.498], [4.41, 7.724, 5.354], [0.564, 7.515, 6.185], [6.988, 8.403, 11.438], [9.622, 7.086, 5.558], [4.414, 2.258, 5.049], [3.865, 3.42, 11.089], [9.661, 0.238, 11.224], [1.221, 1.483, 8.671], [6.127, 2.892, 8.224], [3.434, 6.524, 5.835], [4.758, 4.79, 11.274], [3.928, 3.719, 7.172], [5.436, 10.142, 5.441], [4.317, 1.161, 7.39], [8.194, 6.815, 6.309], [3.628, 3.622, 5.583], [8.135, 2.38, 6.9], [2.902, 7.319, 12.723], [0.884, 2.815, 6.167], [3.536, 6.479, 7.445], [10.374, 1.763, 9.447], [1.424, 10.497, 6.247], [8.848, 4.271, 8.413], [2.868, 0.084, 5.51], [5.616, 8.594, 6.004], [9.404, 3.606, 10.831], [0.703, 9.109, 5.928], [6.383, 6.92, 11.702], [2.272, 3.773, 11.268], [4.916, 10.431, 9.702], [10.112, 3.799, 6.079], [3.98, 2.918, 9.564], [3.513, 7.227, 8.907], [1.507, 2.741, 7.684], [4.956, 6.729, 9.539], [8.606, 8.307, 11.774], [3.296, 10.107, 9.778], [3.212, 8.838, 8.713], [1.577, 1.167, 17.751], [3.352, 9.466, 16.156], [10.596, 0.756, 22.075], [8.848, 10.14, 21.788], [3.587, 6.628, 19.866], [7.096, 9.818, 23.6], [8.847, 7.416, 21.596], [8.844, 2.166, 21.589], [0.497, 4.881, 18.002], [7.569, 1.724, 14.838], [1.23, 4.192, 16.302], [5.345, 8.67, 23.177], [2.392, 4.032, 18.738], [5.434, 6.1, 17.712], [1.845, 8.672, 23.181], [1.844, 4.893, 21.791], [3.221, 6.666, 15.572], [5.345, 10.141, 21.786], [8.845, 3.417, 23.175], [7.27, 0.822, 19.958], [8.846, 4.891, 21.789], [2.1, 9.122, 18.383], [8.853, 7.032, 19.434], [3.596, 2.125, 23.544], [3.6, 7.376, 23.553], [10.4, 3.309, 19.082], [7.095, 6.005, 22.08], [3.276, 0.976, 19.76], [10.73, 10.175, 18.377], [5.538, 3.754, 15.932], [5.343, 4.892, 21.79], [7.092, 7.377, 23.548], [7.094, 2.125, 23.543], [7.17, 6.868, 15.075], [3.646, 1.881, 16.396], [5.342, 7.417, 21.593], [0.666, 7.318, 14.897], [5.343, 2.166, 21.589], [10.592, 2.124, 23.548], [1.845, 10.142, 21.788], [3.595, 0.756, 22.074], [1.842, 7.419, 21.598], [5.424, 1.07, 17.859], [5.715, 1.764, 15.975], [8.847, 8.669, 23.179], [5.487, 7.228, 19.32], [3.594, 9.818, 23.601], [1.842, 2.169, 21.591], [5.344, 3.417, 23.175], [10.597, 9.816, 23.604], [10.593, 7.374, 23.557], [1.76, 7.483, 19.556], [10.595, 6.007, 22.083], [1.766, 2.317, 19.508], [1.844, 3.419, 23.177], [7.097, 0.754, 22.073], [3.594, 6.007, 22.082], [8.7, 2.144, 19.281], [10.601, 0.951, 19.96], [0.618, 5.44, 12.744], [10.613, 9.461, 16.46], [8.858, 10.504, 15.716], [3.555, 0.236, 17.832], [6.739, 10.152, 18.449], [7.094, 4.565, 23.602], [7.117, 6.108, 19.99], [10.761, 6.058, 19.927], [6.93, 10.117, 16.409], [7.777, 3.143, 17.956], [10.594, 4.564, 23.605], [1.873, 8.186, 16.365], [3.593, 4.565, 23.604], [3.735, 4.786, 16.96], [8.734, 4.58, 14.566], [0.498, 2.757, 13.086], [10.112, 1.476, 15.142], [8.34, 1.983, 12.226], [8.437, 9.157, 14.422], [2.521, 4.176, 13.845], [7.448, 8.288, 18.759], [2.062, 6.155, 14.047], [1.679, 6.614, 17.724], [9.219, 5.906, 17.782], [1.738, 2.278, 15.284], [8.892, 0.502, 17.899], [9.09, 2.767, 13.914], [5.215, 0.57, 14.474], [4.968, 9.129, 18.684], [9.078, 6.936, 13.888], [5.952, 8.757, 14.814], [7.326, 5.049, 16.527], [6.172, 1.14, 12.574], [10.326, 8.516, 19.408]]}, "notes_on_the_results": {"known_limit": "Where our DFT code holds a lanthanide's 4f shell in the core, it uses pslibrary's PAW files with an added f projector. That projector was set by agreement with VASP, so a repeat in VASP isn't wholly independent. "}, "run_times": ["melt and quench of 2 cells with the learned potential PET-MAD, 64 runs (165 atoms): 2,199 to 6,314 s each on 4 vCPUs (AMD EPYC, Intel Xeon).", "r²SCAN relaxation in our DFT code, 126 runs (165 atoms): 157 to 1,215 s each on 16 vCPUs (AMD EPYC, Intel Xeon).", "HSE06 single point in our DFT code, 4 runs (165 atoms): 413 to 1,012 s each on 16 vCPUs (AMD EPYC, Intel Xeon)."]}